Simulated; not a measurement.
{"formula": "Ba2SiN2", "space_group": "Cmce", "property": "relaxed structure and formation energy", "method": {"name": "r²SCAN", "program": "dft", "known_error": "On compounds other than oxides and halides in our tests, it missed measured formation enthalpies by 0.06 eV per atom and volumes by 1.6% on average. Its competing phases and elements may have used any of our builds. Put on one zero, their energies agreed within 0.13 meV per atom in nine of ten, but about one magnetic run in fifty ended in another state."}, "notes": ["The hull is built from a list of measured and predicted phases of these elements, in the same method. Most of those were relaxed by a learned potential and then loosely by DFT, which in a few left the potential's cell as it was.", "A label such as Ba1 counts that element's sites, in the structure's order.", "The formation energy is relative to bcc Ba, diamond Si and N₂ molecules.", "Our list of phases has no other structure of this formula, so none was compared."], "caution": "Some of these results are doubtful; see the notes after them.", "structure": {"cell": {"a": 5.867, "b": 11.624, "c": 12.768}, "sites": [["Ba", "8f", 0, 0.0541, 0.1421], ["Ba", "8f", 0, 0.1424, 0.5754], ["Si", "8f", 0, 0.2357, 0.3374], ["N", "8f", 0, 0.0904, 0.3623], ["N", "8f", 0, 0.1671, 0.9374]], "relaxed_in": "r²SCAN", "before_relaxation": {"source": "a guess, made by putting other elements into a known structure and scaling its cell", "space_group": "Cmce", "cell": {"a": 5.719, "b": 11.995, "c": 12.873}, "sites": [["Ba", "8f", 0, 0.0483, 0.1423], ["Ba", "8f", 0, 0.1441, 0.5585], ["Si", "8f", 0, 0.2401, 0.3202], ["N", "8f", 0, 0.0792, 0.3585], ["N", "8f", 0, 0.16, 0.9403]]}}, "values": {"formation_energy_eV_per_atom": -0.897, "energy_above_hull_meV_per_atom": 201, "cohesive_energy_eV_per_atom": 4.56, "band_gap_eV": 0.0, "states_at_fermi_level_per_eV_per_atom": 0.09, "unenhanced_sommerfeld_coefficient_mJ_per_K2_per_mol_of_atoms": 0.2, "density_g_per_cm3": 5.05, "volume_Å3_per_atom": 21.77, "magnetic_order": "none", "dimensions_of_bonding": 3, "is_polar": false, "nearest_neighbours_Å": {"Si–N": 1.7, "Ba–N": 2.77}, "neighbours": {"Ba1": "5 N at 2.77 to 2.96 Å [distorted BaN₅ square pyramid]", "Ba2": "5 N at 2.79 to 2.95 Å", "Si": "2 N at 1.70 and 1.72 Å (121° apart)", "N1": "1 Si at 1.72 Å and 5 Ba at 2.79 to 2.96 Å", "N2": "1 Si at 1.70 Å and 5 Ba at 2.77 to 2.95 Å"}, "shortest_distances_of_other_pairs_Å": {"Ba–Si": 3.23, "Ba–Ba": 3.63, "Si–Si": 3.69}, "lowest_mixture_of_other_formulas": [{"formula": "BaSiN2", "space_group": "Cmce", "share_of_atoms": 0.8, "formation_energy_eV_per_atom": -1.372, "structure_is_from": "the Materials Project"}, {"formula": "Ba", "share_of_atoms": 0.2}], "energy_above_that_mixture_meV_per_atom": 201}, "notes_on_the_results": {"notes": ["DFT reaches this structure both by itself and after a learned potential has taken the relaxation's first steps. No distortion of lower symmetry was looked for, except any that an order of spins or orbitals brings, so the crystal may be unstable against one.", "The states at the Fermi level are averaged over about 0.1 eV. Its bands overlap so little that this average may be what gives it most of them, so they and the Sommerfeld coefficient are only rough.", "Through its 5 N, each Ba shares edges with 7 Ba, and corners with 6 Ba (Ba–N–Ba 78 to 176°). That count leaves out Si.", "No moments survive from a start with parallel spins.", "It has no gap, as the valence and conduction bands overlap, by at least 0.08 eV.", "Its bands, in r²SCAN, touch or overlap only slightly, and that functional can close a real gap."]}, "run_times": {"relaxation_and_ground_state": ["The learned potential PET-MAD, first guess at the structure, which DFT may not use (20 atoms): 12 s on 4 vCPUs (AMD EPYC).", "r²SCAN single point, 3 runs (20 atoms): from 28 s (80 k-points, light settings) to 35 s (24 k-points, spin-polarised) on 4 vCPUs (AMD EPYC), summing to 94 s.", "r²SCAN single point, 2 runs (20 atoms): 13 s (80 k-points, spin-polarised, light settings) and 14 s (240 k-points) on 16 vCPUs (AMD EPYC).", "r²SCAN relaxation, 2 runs (20 atoms): 14 s (48 k-points, 7 steps) and 15 s (120 k-points, 6 steps) on 16 vCPUs (AMD EPYC).", "r²SCAN single point with band energies, 3 runs (20 atoms, 147 k-points): from 12 s (bands at 29 k-points) to 25 s (bands at 134 k-points) on 16 vCPUs (AMD EPYC), summing to 52 s.", "Together these used 36 vCPU-minutes."]}}